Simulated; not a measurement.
{"formula": "InAlTeO6", "space_group": "P-31c", "property": "band gap", "method": {"name": "HSE06, without phonons or spin–orbit coupling, but for the values that name the coupling", "program": "dft", "known_error": "In our tests on 31 oxides and halides of Zn, Cd, Ga, In, Ge, Sn or Sb, HSE06's gap was nearly always narrower than the measured one, by 0.55 eV on average."}, "notes": ["HSE06's band edges were sought on its k-mesh, at points where the ground state's bands lie at or near their edges, and where its own levels pointed to a narrower gap. So a place that symmetry doesn't fix is usually taken from those bands, and is only rough.", "The change that spin–orbit coupling makes to the gap is from HSE06 made self-consistent with it.", "Coordinates of k are in the reciprocal axes of the conventional cell."], "structure": {"cell": {"a": 4.998, "c": 9.197}, "sites": [["In", "2b", 0, 0, 0], ["Al", "2c", "1/3", "2/3", 0.25], ["Te", "2d", "2/3", "1/3", 0.25], ["O", "12i", 0.0031, 0.3611, 0.1371]], "relaxed_in": "r²SCAN", "starting_structure": "a calculated one from the Alexandria database"}, "values": {"band_gap_eV": 3.94, "gap_type": "indirect", "valence_top_at": "near k = (0.25, 0, 0)", "conduction_bottom_at": "Γ", "least_direct_gap_eV": 4.09, "least_direct_gap_at": "Γ", "band_gap_with_spin_orbit_eV": 3.95, "least_direct_gap_with_spin_orbit_eV": 4.09}, "ground_state": {"method": "r²SCAN", "program": "dft", "energy_above_hull_meV_per_atom": 12, "band_gap_eV": 2.83, "band_gap_with_spin_orbit_eV": 2.84, "magnetic_order": "none"}, "run_times": {"this_property": ["HSE06 single point with band energies, 2 runs (18 atoms): 20 s (32 k-points, bands at 1 k-point) and 26 s (48 k-points, bands at 5 k-points) on 16 vCPUs (AMD EPYC).", "HSE06+SOC single point with band energies (18 atoms, 32 k-points, bands at 1 k-point): 2.6 min on 16 vCPUs (AMD EPYC).", "Together these used 54 vCPU-minutes."]}}